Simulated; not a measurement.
{"formula": "TbPuPBr2", "space_group": "P3m1", "property": "plasma frequency and Fermi velocity", "method": {"name": "r²SCAN+rVV10", "program": "Our DFT code and BoltzTraP2 26.3.1", "known_error": "In our tests on 28 metals, its plasma frequencies missed the measured ones by 13% in the median and were mostly too high, most of all in the magnets Fe and FeSn, at 1.7 and 2.6 times the measured."}, "notes": ["BoltzTraP2 interpolated the bands from 449 irreducible k-points. The sums over the Fermi surface are at 300 K, without spin–orbit coupling. The plasma frequency is Drude's, unscreened. All electrons are taken to have one mean free path λ, which isn't calculated. Correlations that make electrons heavier are left out.", "In reality an actinide's 5f bands are much changed by spin–orbit coupling and by correlation, which are left out, so these figures are only a rough guide wherever those bands reach the Fermi level.", "These are the figures of the magnetic order that is given, and can change much with that order.", "The remaining notes are on the crystal's structure and ground state.", "Tb is calculated as trivalent, with its 4f electrons held in the core, so their moment and levels are left out. Its PAW file is pslibrary's, regenerated with an added f projector that was set by agreement with VASP.", "A partly filled 5f shell has several states in r²SCAN, and a calculation can end in one that is up to 0.1 eV per atom above the lowest, with another gap and another ranking of the magnetic orders. In our tests, r²SCAN's volumes for metals with moments on plutonium ran from 6% too small to 10% too large.", "The ground state's moments on plutonium are the spins alone, without the orbital moments that spin–orbit coupling brings. The real moments on plutonium, and their order, may be quite different, and in many such metals they vanish.", "DFT can miss strong correlation in the 5f bands of plutonium, so the real states at the Fermi level may be quite different.", "Without a U, r²SCAN+rVV10 can turn an insulating oxide or halide with moments into a metal.", "The ground state's values with spin–orbit coupling are our DFT code's without it, plus the changes that VASP finds in r²SCAN, since our DFT code can't add it with our PAW files that hold 4f electrons in the core.", "r²SCAN+rVV10 can give a metal moments that are too large, or that the real one lacks, and can choose the wrong order."], "caution": "The crystal's structure or ground state is in some doubt; see the notes after the results.", "values": {"plasma_frequency_eV": 1.68, "rms_fermi_velocity_1e5_m_per_s": 3.13, "resistivity_times_mean_free_path_1e-16_ohm_m2": 65.2, "lowest_plasma_frequency_eV": 0.35, "highest_plasma_frequency_eV": 2.04, "resistivity_times_mean_free_path_along_best_axis_1e-16_ohm_m2": 44.1, "resistivity_times_mean_free_path_along_worst_axis_1e-16_ohm_m2": null, "spin_polarisation_of_current_percent": -72}, "structure": {"cell": {"a": 4.005, "c": 9.944}, "sites": [["Tb", "1a", 0, 0, 0], ["Pu", "1b", "1/3", "2/3", 0.3167], ["P", "1c", "2/3", "1/3", 0.1541], ["Br", "1a", 0, 0, 0.5058], ["Br", "1b", "1/3", "2/3", 0.8197]], "relaxed_in": "r²SCAN+rVV10", "starting_structure": "a calculated one from the Open Quantum Materials Database"}, "ground_state": {"method": "r²SCAN+rVV10", "program": "our DFT code", "energy_above_hull_meV_per_atom": 0, "magnetic_order_without_4f_moments": "ferromagnetic", "kind_of_order_is_decided_in_this_method": false}, "notes_on_the_results": {"notes": ["The plasma frequency is 2.04 eV in the ab plane and 0.35 along c, with a root mean square of 1.68.", "The resistivity times λ is 44.1 × 10⁻¹⁶ Ω m² in the ab plane and 1500 along c, with a harmonic mean of 65.2. A product of over 999 isn't given as a value, since it is only rough, and the k-mesh's noise can make it far too low.", "The mean plasma frequency is 0.62 eV for the majority spin and 1.56 eV for the minority spin, which add in squares. In these sums the two spins have 0.19 and 0.11 states per eV and atom, with root-mean-square velocities of 1.46 and 4.84 × 10⁵ m/s. With one relaxation time, the current's spin polarisation is 72%, in favour of the minority spin.", "The remaining notes are on the crystal's structure and ground state.", "The magnetic order is undecided, since the lowest states are too close to rank with confidence.", "Spin–orbit coupling takes the ground state's density of states at the Fermi level from 0.33 to 0.42 per eV per atom."]}, "run_times": {"this_property": ["Our DFT code, r²SCAN+rVV10 single point with band energies, 5 runs (5 atoms, 576 k-points, spin-polarised): from 42 s (bands at 449 k-points) to 71 s (bands at 320 k-points) on 16 vCPUs (Intel Xeon), summing to 4.2 min.", "BoltzTraP2, band interpolation and Boltzmann transport, 3 runs (5 atoms, 5 bands): from 4 s (69 irreducible k-points) to 5 s (449 irreducible k-points) on 4 vCPUs, summing to 13 s.", "Together these used 69 vCPU-minutes."]}}